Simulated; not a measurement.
{"series": "A free film of monoclinic (P2₁/c) ZrO2 with (-111) faces, with its lattice free, bare", "what_changes": "the thickness", "about": "These values are gathered from the members' own records, and the series may have further members that aren't given here. A pair of members is compared in the methods that have both. The methods disagree on it if two put it in opposite orders, each by more than any stated margin, and it's otherwise too close to tell if one is within that margin. Signs are counted likewise. A percentage is null where the mean size is within the margin. Agreement between methods doesn't show that they're right.", "quantities": [{"quantity": "the mean surface energy of its two faces, in J/m²", "methods_and_checks": ["Single points, in VASP unless another code is named, on r²SCAN+rVV10 structures that the learned potential PET-MAD searched, at 0 K with static nuclei. One-shot HSE06 is HSE06's energy and levels on r²SCAN+rVV10's orbitals, without self-consistency. r²SCAN+rVV10's bare surface energies, as means over Wulff shapes, against 17 measured on oxides, nearly all by calorimetry on powders: 28% off on average (our mark is 25%), and 7 are too large in size; the changes between them are 79% off (mark 50%), and 37 of 49 go the right way. This missed our marks. The measurements disagree too: monoclinic ZrO2 has 3.45 J/m² by its heat of solution (Radha et al., 2009), and 1.93 by that of adsorbing water (Drazin and Castro, 2015). r²SCAN+rVV10's shifts of the outer atoms, against 18 from diffraction on TiO2, Al2O3, MgO and ZnO: 64% off on average (our mark is 40%), and 12 are too large in size; 16 of 18 have the right sign. This missed our marks. A search with twice the effort, from another seed, found a lower form, by over 0.02 J/m², in 0 of 40 bare films that keep their phase. The largest gain was 0.00 J/m², or 0% of their mean surface energy. The records give the forms so found, but a film with no such start may have missed as much."], "members": [{"member": "2 layers", "r²SCAN+rVV10": 1.243, "r²SCAN": 1.051, "PBEsol": 0.973, "LDA": 1.142, "one-shot HSE06": 0.935, "HSE06": 0.935}, {"member": "3 layers", "r²SCAN+rVV10": 1.312, "r²SCAN": 1.106, "PBEsol": 1.018, "LDA": 1.19, "one-shot HSE06": 0.991, "HSE06": 0.99}, {"member": "5 layers", "r²SCAN+rVV10": 1.333, "r²SCAN": 1.124, "PBEsol": 1.034, "LDA": 1.205, "one-shot HSE06": 1.01}, {"member": "8 layers", "r²SCAN+rVV10": 1.343, "r²SCAN": 1.133, "PBEsol": 1.043, "LDA": 1.213, "one-shot HSE06": 1.021}], "agreement": {"margin": 0.02, "all methods": {"on_each_member's_sign": {"agree": 4, "disagree": 0}, "on_each_pair's_order": {"agree": 4, "disagree": 0, "too_close_to_tell": 2}}, "r²SCAN against r²SCAN+rVV10": {"on_each_member's_sign": {"agree": 4, "disagree": 0}, "on_each_pair's_order": {"agree": 4, "disagree": 0, "too_close_to_tell": 2}, "mean_difference": -0.204, "mean_absolute_difference_as_percent_of_the_mean_size": 15.6, "mean_absolute_difference_in_changes_between_members_as_percent_of_their_mean_size": 17.8}, "PBEsol against r²SCAN+rVV10": {"on_each_member's_sign": {"agree": 4, "disagree": 0}, "on_each_pair's_order": {"agree": 4, "disagree": 0, "too_close_to_tell": 2}, "mean_difference": -0.291, "mean_absolute_difference_as_percent_of_the_mean_size": 22.2, "mean_absolute_difference_in_changes_between_members_as_percent_of_their_mean_size": 29.6}, "LDA against r²SCAN+rVV10": {"on_each_member's_sign": {"agree": 4, "disagree": 0}, "on_each_pair's_order": {"agree": 4, "disagree": 0, "too_close_to_tell": 2}, "mean_difference": -0.12, "mean_absolute_difference_as_percent_of_the_mean_size": 9.2, "mean_absolute_difference_in_changes_between_members_as_percent_of_their_mean_size": 29.0}, "one-shot HSE06 against r²SCAN+rVV10": {"on_each_member's_sign": {"agree": 4, "disagree": 0}, "on_each_pair's_order": {"agree": 4, "disagree": 0, "too_close_to_tell": 2}, "mean_difference": -0.319, "mean_absolute_difference_as_percent_of_the_mean_size": 24.4, "mean_absolute_difference_in_changes_between_members_as_percent_of_their_mean_size": 14.3}, "HSE06 against r²SCAN+rVV10": {"on_each_member's_sign": {"agree": 2, "disagree": 0}, "on_each_pair's_order": {"agree": 1, "disagree": 0}, "mean_difference": -0.315, "mean_absolute_difference_as_percent_of_the_mean_size": 24.7, "mean_absolute_difference_in_changes_between_members_as_percent_of_their_mean_size": 20.3}}}, {"quantity": "the film's energy over the compound's usual crystal, in meV per cation", "methods_and_checks": ["Single points, in VASP unless another code is named, on r²SCAN+rVV10 structures that the learned potential PET-MAD searched, at 0 K with static nuclei. One-shot HSE06 is HSE06's energy and levels on r²SCAN+rVV10's orbitals, without self-consistency. r²SCAN+rVV10's bare surface energies, as means over Wulff shapes, against 17 measured on oxides, nearly all by calorimetry on powders: 28% off on average (our mark is 25%), and 7 are too large in size; the changes between them are 79% off (mark 50%), and 37 of 49 go the right way. This missed our marks. The measurements disagree too: monoclinic ZrO2 has 3.45 J/m² by its heat of solution (Radha et al., 2009), and 1.93 by that of adsorbing water (Drazin and Castro, 2015). r²SCAN+rVV10's shifts of the outer atoms, against 18 from diffraction on TiO2, Al2O3, MgO and ZnO: 64% off on average (our mark is 40%), and 12 are too large in size; 16 of 18 have the right sign. This missed our marks. A search with twice the effort, from another seed, found a lower form, by over 0.02 J/m², in 0 of 40 bare films that keep their phase. The largest gain was 0.00 J/m², or 0% of their mean surface energy. The records give the forms so found, but a film with no such start may have missed as much."], "members": [{"member": "2 layers", "r²SCAN+rVV10": 860.5, "r²SCAN": 727.8, "PBEsol": 673.8, "LDA": 790.8, "one-shot HSE06": 647.4, "HSE06": 647.2}, {"member": "3 layers", "r²SCAN+rVV10": 605.9, "r²SCAN": 510.7, "PBEsol": 470.0, "LDA": 549.5, "one-shot HSE06": 457.7, "HSE06": 457.3}, {"member": "5 layers", "r²SCAN+rVV10": 369.3, "r²SCAN": 311.4, "PBEsol": 286.5, "LDA": 333.7, "one-shot HSE06": 279.7}, {"member": "8 layers", "r²SCAN+rVV10": 232.5, "r²SCAN": 196.2, "PBEsol": 180.6, "LDA": 210.1, "one-shot HSE06": 176.8}], "agreement": {"margin": 7.0, "all methods": {"on_each_member's_sign": {"agree": 4, "disagree": 0}, "on_each_pair's_order": {"agree": 6, "disagree": 0}}, "r²SCAN against r²SCAN+rVV10": {"on_each_member's_sign": {"agree": 4, "disagree": 0}, "on_each_pair's_order": {"agree": 6, "disagree": 0}, "mean_difference": -80.5, "mean_absolute_difference_as_percent_of_the_mean_size": 15.6, "mean_absolute_difference_in_changes_between_members_as_percent_of_their_mean_size": 15.4}, "PBEsol against r²SCAN+rVV10": {"on_each_member's_sign": {"agree": 4, "disagree": 0}, "on_each_pair's_order": {"agree": 6, "disagree": 0}, "mean_difference": -114.0, "mean_absolute_difference_as_percent_of_the_mean_size": 22.1, "mean_absolute_difference_in_changes_between_members_as_percent_of_their_mean_size": 21.6}, "LDA against r²SCAN+rVV10": {"on_each_member's_sign": {"agree": 4, "disagree": 0}, "on_each_pair's_order": {"agree": 6, "disagree": 0}, "mean_difference": -46.0, "mean_absolute_difference_as_percent_of_the_mean_size": 8.9, "mean_absolute_difference_in_changes_between_members_as_percent_of_their_mean_size": 7.7}, "one-shot HSE06 against r²SCAN+rVV10": {"on_each_member's_sign": {"agree": 4, "disagree": 0}, "on_each_pair's_order": {"agree": 6, "disagree": 0}, "mean_difference": -127.0, "mean_absolute_difference_as_percent_of_the_mean_size": 24.5, "mean_absolute_difference_in_changes_between_members_as_percent_of_their_mean_size": 25.0}, "HSE06 against r²SCAN+rVV10": {"on_each_member's_sign": {"agree": 2, "disagree": 0}, "on_each_pair's_order": {"agree": 1, "disagree": 0}, "mean_difference": -181.0, "mean_absolute_difference_as_percent_of_the_mean_size": 24.7, "mean_absolute_difference_in_changes_between_members_as_percent_of_their_mean_size": 25.4}}}, {"quantity": "the film's gap, in eV", "methods_and_checks": ["Single points, in VASP unless another code is named, on r²SCAN+rVV10 structures that the learned potential PET-MAD searched, at 0 K with static nuclei. One-shot HSE06 is HSE06's energy and levels on r²SCAN+rVV10's orbitals, without self-consistency. The crystals' ionisation energies in HSE06, one-shot or self-consistent, against 9 from photoemission on oxides and GaN: 7% off on average (our mark is 10%), and 3 are too large in size; the changes between them are 71% off (mark 50%), and 24 of 27 go the right way. This missed our marks. A search with twice the effort, from another seed, found a lower form, by over 0.02 J/m², in 0 of 40 bare films that keep their phase. The largest gain was 0.00 J/m², or 0% of their mean surface energy. The records give the forms so found, but a film with no such start may have missed as much. One-shot gaps are wider than self-consistent ones by 10% in TiO2, 32% in CeO2, and within 5% of them in our other compounds that had both."], "members": [{"member": "2 layers", "r²SCAN+rVV10": 4.49, "one-shot HSE06": 5.69, "HSE06": 5.59}, {"member": "3 layers", "r²SCAN+rVV10": 4.08, "one-shot HSE06": 5.26, "HSE06": 5.16}, {"member": "5 layers", "r²SCAN+rVV10": 3.9, "one-shot HSE06": 5.08}, {"member": "8 layers", "r²SCAN+rVV10": 3.85, "one-shot HSE06": 5.03}], "agreement": {"margin": 0.05, "all methods": {"on_each_member's_sign": {"agree": 4, "disagree": 0}, "on_each_pair's_order": {"agree": 5, "disagree": 0, "too_close_to_tell": 1}}, "one-shot HSE06 against r²SCAN+rVV10": {"on_each_member's_sign": {"agree": 4, "disagree": 0}, "on_each_pair's_order": {"agree": 5, "disagree": 0, "too_close_to_tell": 1}, "mean_difference": 1.19, "mean_absolute_difference_as_percent_of_the_mean_size": 29.0, "mean_absolute_difference_in_changes_between_members_as_percent_of_their_mean_size": 2.9}, "HSE06 against r²SCAN+rVV10": {"on_each_member's_sign": {"agree": 2, "disagree": 0}, "on_each_pair's_order": {"agree": 1, "disagree": 0}, "mean_difference": 1.09, "mean_absolute_difference_as_percent_of_the_mean_size": 25.4, "mean_absolute_difference_in_changes_between_members_as_percent_of_their_mean_size": 4.9}}}, {"quantity": "the crystal's ionisation energy through the film's faces, as their mean, in eV", "methods_and_checks": ["Single points, in VASP unless another code is named, on r²SCAN+rVV10 structures that the learned potential PET-MAD searched, at 0 K with static nuclei. One-shot HSE06 is HSE06's energy and levels on r²SCAN+rVV10's orbitals, without self-consistency. The crystals' ionisation energies in HSE06, one-shot or self-consistent, against 9 from photoemission on oxides and GaN: 7% off on average (our mark is 10%), and 3 are too large in size; the changes between them are 71% off (mark 50%), and 24 of 27 go the right way. This missed our marks. A search with twice the effort, from another seed, found a lower form, by over 0.02 J/m², in 0 of 40 bare films that keep their phase. The largest gain was 0.00 J/m², or 0% of their mean surface energy. The records give the forms so found, but a film with no such start may have missed as much. One-shot gaps are wider than self-consistent ones by 10% in TiO2, 32% in CeO2, and within 5% of them in our other compounds that had both."], "members": [{"member": "2 layers", "r²SCAN+rVV10": 7.12, "one-shot HSE06": 7.86, "HSE06": 7.82}, {"member": "3 layers", "r²SCAN+rVV10": 7.16, "one-shot HSE06": 7.89, "HSE06": 7.85}, {"member": "5 layers", "r²SCAN+rVV10": 7.16, "one-shot HSE06": 7.89}, {"member": "8 layers", "r²SCAN+rVV10": 7.17, "one-shot HSE06": 7.9}], "agreement": {"margin": 0.05, "all methods": {"on_each_member's_sign": {"agree": 4, "disagree": 0}, "on_each_pair's_order": {"agree": 0, "disagree": 0, "too_close_to_tell": 6}}, "one-shot HSE06 against r²SCAN+rVV10": {"on_each_member's_sign": {"agree": 4, "disagree": 0}, "on_each_pair's_order": {"agree": 0, "disagree": 0, "too_close_to_tell": 6}, "mean_difference": 0.732, "mean_absolute_difference_as_percent_of_the_mean_size": 10.2, "mean_absolute_difference_in_changes_between_members_as_percent_of_their_mean_size": null}, "HSE06 against r²SCAN+rVV10": {"on_each_member's_sign": {"agree": 2, "disagree": 0}, "on_each_pair's_order": {"agree": 0, "disagree": 0, "too_close_to_tell": 1}, "mean_difference": 0.695, "mean_absolute_difference_as_percent_of_the_mean_size": 9.7, "mean_absolute_difference_in_changes_between_members_as_percent_of_their_mean_size": null}}}, {"quantity": "the mean strain of the free lattice, in per cent", "methods_and_checks": ["Single points, in VASP unless another code is named, on r²SCAN+rVV10 structures that the learned potential PET-MAD searched, at 0 K with static nuclei. One-shot HSE06 is HSE06's energy and levels on r²SCAN+rVV10's orbitals, without self-consistency. It hasn't been checked against measurements. A search with twice the effort, from another seed, found a lower form, by over 0.02 J/m², in 0 of 40 bare films that keep their phase. The largest gain was 0.00 J/m², or 0% of their mean surface energy. The records give the forms so found, but a film with no such start may have missed as much."], "members": [{"member": "2 layers", "r²SCAN+rVV10": -2.82}, {"member": "3 layers", "r²SCAN+rVV10": -1.41}, {"member": "5 layers", "r²SCAN+rVV10": -0.89}, {"member": "8 layers", "r²SCAN+rVV10": -0.59}]}]}